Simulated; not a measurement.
{"formula": "In7GaP8", "space_group": "F-43m", "property": "point defect", "of": {"defect": "Ga vacancy"}, "method": {"name": "r²SCAN+rVV10 supercell at one k-point, searched from several starting structures in PBEsol, corrected for its size, and set against HSE06's band edges", "program": "VASP 6.6.1, with our DFT code for the band edges and the permittivity, and pydefect 0.10.1 for the correction", "known_error": "This sort of defect wasn't checked systematically, but donors' levels deeper than 0.1 eV were 0.4 eV from measured ones on average, and anion vacancies' 0.6 eV; formation energies were 0.5 eV off for Schottky and Frenkel pairs, nearly all in halides, and a like calculation of neutral oxygen vacancies was 0.8 eV off."}, "notes": ["Charges from +1 to −3 were calculated, in a supercell of 64 atoms whose images lie 11.7 Å apart. There, at one mean-value k-point, away from Γ, VASP relaxed 24 defect structures with PBEsol, and then, with r²SCAN+rVV10, the best at each charge that the defect held. A relaxation stops, often at its first step in the second functional, once it is predicted to gain under 4 meV more in the first or 8 meV in the second, and that gain is counted. One that runs out of steps may have up to 50 meV left. The size correction (after Kumagai and Oba) uses a static permittivity of 12.5.", "At a charge of −1 or above, the vacancy's holes can bond the anions around it in many ways. So further starting structures brought those anions together, or moved one towards the empty site. The most promising new structures, if any, were also relaxed in r²SCAN+rVV10, and count where it finds them clearly lower. A still lower one isn't ruled out."], "caution": "Some of these results are doubtful; see the notes after them.", "values": {"host_band_gap_eV": 1.41, "stable_charges": [1, -3], "further_charges_may_be_stable": true, "transition_levels": [{"charges": "+1/-3", "above_valence_band_eV": 1.02, "below_conduction_band_eV": 0.39}], "formation_energy_with_fermi_level_at_valence_band_top_eV": {"+1": null, "0": null, "-1": 3.96, "-2": 4.98, "-3": 5.67}, "formation_energy_with_fermi_level_in_mid_gap_eV": null, "growth_for_these_energies": {"favours_the_defect": "most", "chemical_potentials_from_elements_at_0_K_eV": {"Ga": -1.03}, "in_equilibrium_with": ["the phases into which the crystal would decompose, in its place", "elemental P", "solid GaP from the Materials Project"]}, "opposite_growth": {"chemical_potentials_from_elements_at_0_K_eV": {"Ga": -0.32}, "in_equilibrium_with": ["the phases into which the crystal would decompose, in its place", "elemental In", "solid GaP from the Materials Project", "solid InP from the Materials Project"], "adds_to_formation_energy_eV": 0.71}, "capture_of_a_carrier": {"charge_before": -2, "captures": "electron", "zero_phonon_line_eV": 0.72, "relaxation_energy_eV": 0.13, "mean_phonon_energy_meV": 22, "huang_rhys_factor": null, "classical_barrier_to_nonradiative_capture_eV": null, "emission_peak_if_radiative_eV": 0.59, "emission_width_at_300_K_eV": 0.2}}, "structure": {"cell": {"a": 11.661}, "sites": [["In", "4a", 0, 0, 0], ["In", "24g", 0.0004, 0.25, 0.25], ["Ga", "4b", 0.5, 0.5, 0.5], ["P", "16e", 0.3804, 0.3804, 0.3804], ["P", "16e", 0.875, 0.875, 0.875]], "relaxed_in": "r²SCAN+rVV10", "starting_structure": "an ordered model of a disordered alloy, made by putting other elements into a structure from the Materials Project or the Crystallography Open Database and relaxing it with the learned potential PET-OMat"}, "ground_state": {"method": "r²SCAN+rVV10", "program": "our DFT code", "energy_above_hull_meV_per_atom": 14, "magnetic_order": "none"}, "notes_on_the_results": {"notes": ["Aligned by the mean electrostatic potential, HSE06's valence-band top lies 0.23 eV below r²SCAN+rVV10's, and its conduction-band bottom 0.16 eV above r²SCAN+rVV10's, whose gap is 1.02 eV with the supercell's settings. Unless it is said below, a deep level stays put while those edges move, so its depth changes by that edge's shift.", "The level (+1/−3) takes more than one electron at once (negative U), and there the charge 0 lies 0.22 eV higher, −1 lies 0.33 eV higher and −2 lies 0.33 eV higher.", "At a charge of −3, its 4 nearest P (at first 2.41 Å away) move about 0.15 Å inwards. At a charge of +1, one P atom nearby moves 2.5 Å, into the empty site, and then has 3 P at 2.28 Å.", "At a charge of −1 it or the atoms near it can rearrange, but the best such structure that was found misses being stable by 0.33 eV where it comes nearest: one P atom nearby moves 2.0 Å, into the empty site, and then has 2 P at 2.28 Å.", "These energies put the crystal 14 meV per atom above its competing phases of other formulas, which is within the functional's error, so it is taken as level with them, which narrows the chemical potentials' range or fixes them.", "At a charge of −2 the defect can capture an electron from the conduction-band bottom, which frees 0.72 eV. The atoms then move, by 2.2 amu^½ Å in mass-weighted distance, and give 0.13 eV to phonons, so the emission peaks at 0.59 eV. Of that relaxation, 0.02 eV is the correction for the cell's size, mostly for the ions' polarisation beyond it. The motion and its forces are only those within the cell. By the forces that set off that motion, the phonons' mean energy is 22 meV. That makes the band 0.13 eV wide at half its height in the cold, and 0.20 eV at 300 K. The classical barrier to capture and the Huang–Rhys factor are too sensitive to the small forces that were left on the initial structure to be given. Any error in HSE06's gap passes into these energies. This capture is at the level (−2/−3), 0.69 eV above the valence-band top and 0.72 eV below the conduction-band bottom. That isn't among the levels above, since the state at a charge of −2 misses being stable by 0.33 eV where it comes nearest. In that state, with one unpaired electron and 38% of the atoms' spin on one P, its 4 nearest P (at first 2.41 Å away) move by up to 0.2 Å inwards. Stiff modes rule the phonons' mean energy, so a Huang–Rhys factor made from it would be a lower bound. In our tests in GaN, this method's emission peaks were 0.15 to 0.9 eV too low.", "With the Fermi level at the valence-band top, In on Ga's site and a distant vacancy of In together cost 0.5 eV less, so there this vacancy may turn into such a pair.", "No charge more positive than +1 was calculated, though one was stable low in the gap for most such vacancies that we took further, so a level may be missing. At a charge of +1 it has in effect become P on Ga's site beside a vacancy of P. No barrier to that change was calculated, so a plain vacancy may persist, with other levels. Only the nearest neighbours are listed, so longer bonds may be left out.", "Separate calculations, on this crystal or similar ones, suggest that, at a charge of +1, 0 or −1, the vacancy may have a lower structure than this search found. So the values that this is estimated to change most aren't given, and others may be off by some tenths of an eV. The other values and notes are for the structures that were found, which may persist behind a barrier that wasn't calculated.", "The remaining notes are on the crystal's structure and ground state.", "At its size, the gap in r²SCAN+rVV10 is typically 20 to 40% too narrow, by our tests, and can be under half the real one."]}, "run_times": {"this_property": ["Our DFT code, r²SCAN single point, 2 runs (16 atoms): 5 s (3×3×3 k-mesh) and 8 s (5×5×5 k-mesh) on 4 vCPUs (AMD EPYC).", "Our DFT code, r²SCAN single point with band energies, 3 runs (16 atoms): from 6 s (3×3×3 k-mesh, bands at 2 k-points) to 12 s (3×3×3 k-mesh, bands at 22 k-points) on 4 vCPUs (AMD EPYC), summing to 28 s.", "Our DFT code, HSE06 single point (16 atoms, 4×4×4 k-mesh): 46 s on 16 vCPUs (AMD EPYC).", "Our DFT code, r²SCAN DFPT Γ-point phonons, permittivity and Born charges with their ground state (16 atoms, 4×4×4 k-mesh, 6×6×6 k-mesh for the density and further k-points of its own for the field's response): 83 s on 16 vCPUs (AMD EPYC).", "pydefect, finite-size charge corrections, 26 runs: 2 to 3 s each on 4 vCPUs, summing to 54 s.", "Its runs, timed or not, include those on the perfect crystal, and any on an element, but not those behind its hull of competing phases."]}}